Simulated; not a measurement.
{"material": "W₂B on 4H-SiC(000-1)", "family": "contacts to silicon carbide", "design": {"semiconductor": "4H-SiC", "face": "(000-1)", "contact": "W2B"}, "name": "W₂B on 4H-SiC(000-1)", "semiconductor": "4H-SiC", "semiconductor_face": "(000-1)", "contact": "W2B", "contact_structure": "relaxed from COD 1511333", "contact_space_group": "I4/mcm", "spin": "none, so any magnetic order is left out", "terminating_element": null, "segregated_element": null, "method": "Periodic cells of alternating semiconductor and contact, each with two interfaces and its own orientation of the contact, which takes the strain. The learned potential PET-MAD chose each cell's endings and arrangement. Our DFT code then relaxed all but the semiconductor's middle in r²SCAN (PAW, 480 eV). A barrier joins r²SCAN's Fermi level to the bulk's HSE06 band edges through the electrostatic potential in that middle, with spin–orbit coupling in the valence edge. It is the named face's, and the interface energy is the mean of that face's and the opposite one's. The interface energy is against the bulk semiconductor and the strained contact, whose strain energy is the learned potential's, at the chemical potentials given, which are in the middle of any range that is left free, and against the pure element for any added atoms. That with no reservoir has each cell at the potentials that favour it least, of those that the two crystals allow. A relaxation has settled once its forces are under 0.12 eV/Å and the next step promises under 0.03 eV, or once they are under 0.35 eV/Å and two steps have gained under 0.03 eV.", "check_against_measurements": {"summary": "This method failed its comparison with measurements on such contacts. Against 8 published barriers of cleanly laid or reacted contacts on bare 6H-SiC, it was 0.39 eV off (root mean square), and 0.18 eV too high on average. Seven more, on oxygen-covered 3C-SiC, were 0.71 eV too low. Over all 15, the difference between two contacts was 0.51 eV off, which is worse than the 0.41 eV of predicting none, and had the right sign in only 12 of 23 pairs that differ by 0.2 eV or more. Most compounds, and interface energies, are unchecked. The calculated gaps are 0.11 to 0.14 eV under the measured ones in Hara's thesis (Kyoto University). So these values are this method's, and aren't known to be a real contact's.", "properties": {}}, "notes": ["on this polar face the barrier is rough, as the potential's slope in the semiconductor's middle is followed in a straight line to the face", "every interface is clean and at 0 K; the search lets the outer 3 to 4 Å of each crystal mix, which for a reactive metal can take up most or all of the contact, as that may be only 11 Å thick", "the search is short and can miss the lowest arrangement, and the barriers have no image lowering or band bending", "the k-mesh is shifted to leave out the zone's centre, so states at a band's very edge aren't sampled; a negative barrier means that the Fermi level lies in the band, and its size is rough", "VASP supplied the band edges' small steps from the k-mesh to the true extrema, and the spin–orbit shift", "the search could add or remove outer atoms, so the element that meets the contact needn't be the one that usually ends this face"], "electron_barrier_eV": 1.3, "hole_barrier_eV": 1.84, "hse06_band_gap_eV": 3.14, "interface_energy_J_per_m2": 2.84, "interface_energy_with_no_reservoir_J_per_m2": 3.24, "values_are": "means over the cells", "cells_without_a_result": 0, "barrier_standard_error_eV": 0.16, "barrier_standard_error_is": "from the 0.27 eV by which such a contact's cells usually scatter", "chemical_potentials_against_the_elements_eV": {"Si": -0.36, "C": -0.36, "W": -0.2, "B": -0.4}, "cells": [{"contact_face": "(112)", "contact_strains_percent": [1.6, 0.4], "area_angstrom2": 73.7, "formula": "C72B25Si81W47", "electron_barrier_eV": 1.24, "hole_barrier_eV": 1.9, "interface_energy_J_per_m2": 2.81, "rough_electron_barrier_at_the_opposite_face_eV": 1.13, "k_mesh": [4, 4, 1], "largest_force_eV_per_angstrom": 0.098, "relaxation_settled": true, "thickest_mixed_layer_angstrom": 0.0, "contact_atoms": 72, "contact_atoms_over_3.6_angstrom_from_the_semiconductors": 44, "structure_from_the_learned_potential": {"lattice_angstrom": [[9.227, 0.0, 0.0], [4.614, 7.991, 0.0], [-2.313, 0.616, 34.214]], "species": ["W", "W", "W", "B", "B", "W", "B", "B", "W", "W", "W", "W", "B", "B", "B", "B", "B", "W", "W", "W", "W", "W", "Si", "Si", "Si", "Si", "Si", "Si", "Si", "Si", "Si", "C", "C", "C", "C", "C", "C", "C", "C", "C", "Si", "Si", "Si", "Si", "Si", "Si", "Si", "Si", "Si", "C", "C", "C", "C", "C", "C", "C", "C", "C", "Si", "Si", "Si", "Si", "Si", "Si", "Si", "Si", "Si", "C", "C", "C", "C", "C", "C", "C", "C", "C", "Si", "Si", "Si", "Si", "Si", "Si", "Si", "Si", "Si", "C", "C", "C", "C", "C", "C", "C", "C", "C", "Si", "Si", "Si", "Si", "Si", "Si", "Si", "Si", "Si", "C", "C", "C", "C", "C", "C", "C", "C", "C", "Si", "Si", "Si", "Si", "Si", "Si", "Si", "Si", "Si", "C", "C", "C", "C", "C", "C", "C", "C", "C", "Si", "Si", "Si", "Si", "Si", "Si", "Si", "Si", "Si", "C", "C", "C", "C", "C", "C", "C", "C", "C", "Si", "Si", "Si", "Si", "Si", "Si", "Si", "Si", "Si", "C", "C", "C", "C", "C", "C", "C", "C", "C", "Si", "Si", "Si", "Si", "Si", "Si", "Si", "Si", "Si", "W", "W", "W", "W", "W", "W", "B", "B", "B", "B", "W", "W", "W", "W", "B", "B", "B", "B", "W", "W", "W", "W", "W", "W", "W", "W", "B", "B", "W", "W", "W", "W", "B", "B", "W", "W", "W", "W", "B", "B", "W", "W", "W", "W", "B", "B", "W", "W", "W", "W"], "cartesian_positions_angstrom": [[9.756, 5.309, -14.578], [5.07, 7.911, -14.453], [2.804, 1.292, -14.441], [7.953, 1.594, -14.371], [2.215, 3.654, -14.383], [7.405, 3.93, -14.386], [9.127, 7.622, -14.353], [5.646, 5.605, -14.312], [5.655, 1.564, -13.664], [3.403, 5.61, -13.44], [9.635, 2.719, -13.13], [7.461, 6.501, -13.085], [10.804, 4.556, -12.722], [5.245, 6.526, -12.604], [3.95, 0.504, -12.588], [7.406, 2.546, -12.565], [9.105, 4.9, -12.476], [10.29, 6.87, -12.43], [7.992, 0.362, -12.404], [5.73, 4.188, -12.378], [3.258, 3.006, -12.38], [1.626, 0.625, -12.022], [3.141, 5.354, -10.591], [7.695, 2.689, -10.51], [9.166, 5.303, -10.443], [10.718, 2.65, -10.4], [4.635, 2.639, -10.344], [6.161, 5.45, -10.329], [6.154, 0.054, -10.326], [7.824, 7.972, -10.303], [4.631, 7.926, -10.232], [10.771, 6.194, -9.905], [3.056, 3.564, -9.864], [6.166, 3.583, -9.835], [7.705, 0.927, -9.798], [9.199, 3.546, -9.788], [1.569, 0.885, -9.708], [7.724, 6.22, -9.694], [4.584, 6.184, -9.678], [4.666, 0.92, -9.659], [10.762, 6.216, -7.932], [3.067, 3.553, -7.919], [9.215, 3.548, -7.888], [6.153, 3.571, -7.895], [7.697, 0.904, -7.87], [1.553, 0.88, -7.843], [4.597, 6.199, -7.828], [7.699, 6.216, -7.826], [4.629, 0.903, -7.806], [10.762, 4.444, -7.301], [12.283, 7.111, -7.272], [4.601, 4.42, -7.261], [9.233, 1.776, -7.258], [6.171, 1.8, -7.254], [7.686, 4.434, -7.253], [3.076, 1.79, -7.248], [9.243, 7.102, -7.247], [6.147, 7.096, -7.234], [6.161, 1.787, -5.346], [7.688, 4.438, -5.349], [9.237, 7.101, -5.346], [9.23, 1.778, -5.351], [10.766, 4.443, -5.371], [12.293, 7.106, -5.357], [3.074, 1.785, -5.346], [4.61, 4.432, -5.353], [6.151, 7.103, -5.339], [7.692, 0.889, -4.727], [9.23, 3.554, -4.732], [10.767, 6.211, -4.726], [1.539, 0.889, -4.723], [3.071, 3.556, -4.727], [4.607, 6.214, -4.732], [4.617, 0.893, -4.731], [6.151, 3.555, -4.721], [7.693, 6.216, -4.725], [7.69, 0.888, -2.832], [9.227, 3.552, -2.832], [10.765, 6.215, -2.832], [1.538, 0.888, -2.832], [3.076, 3.552, -2.832], [4.614, 6.215, -2.832], [4.614, 0.888, -2.832], [6.152, 3.552, -2.832], [7.69, 6.215, -2.832], [0.0, 0.0, -2.209], [1.538, 2.664, -2.209], [3.076, 5.327, -2.209], [3.076, 0.0, -2.209], [4.614, 2.664, -2.209], [6.152, 5.327, -2.209], [6.152, 0.0, -2.209], [7.69, 2.664, -2.209], [9.227, 5.327, -2.209], [0.0, 0.0, -0.315], [1.538, 2.664, -0.315], [3.076, 5.327, -0.315], [3.076, 0.0, -0.315], [4.614, 2.664, -0.315], [6.152, 5.327, -0.315], [6.152, 0.0, -0.315], [7.69, 2.664, -0.315], [9.227, 5.327, -0.315], [7.69, 0.888, 0.315], [9.227, 3.552, 0.315], [10.765, 6.215, 0.315], [1.538, 0.888, 0.315], [3.076, 3.552, 0.315], [4.614, 6.215, 0.315], [4.614, 0.888, 0.315], [6.152, 3.552, 0.315], [7.69, 6.215, 0.315], [7.69, 0.888, 2.203], [9.227, 3.552, 2.203], [10.765, 6.215, 2.203], [1.538, 0.888, 2.203], [3.076, 3.552, 2.203], [4.614, 6.215, 2.203], [4.614, 0.888, 2.203], [6.152, 3.552, 2.203], [7.69, 6.215, 2.203], [6.152, 1.776, 2.826], [7.69, 4.44, 2.826], [9.227, 7.103, 2.826], [9.227, 1.776, 2.826], [10.765, 4.44, 2.826], [12.303, 7.103, 2.826], [3.076, 1.776, 2.826], [4.614, 4.44, 2.826], [6.152, 7.103, 2.826], [6.136, 1.78, 4.74], [7.68, 4.436, 4.747], [9.223, 7.105, 4.724], [9.22, 1.789, 4.713], [10.761, 4.43, 4.719], [12.304, 7.112, 4.705], [3.078, 1.773, 4.709], [4.628, 4.43, 4.72], [6.169, 7.099, 4.699], [7.687, 0.91, 5.347], [9.21, 3.557, 5.398], [10.766, 6.206, 5.319], [1.532, 0.882, 5.303], [3.09, 3.545, 5.336], [4.628, 6.221, 5.295], [4.594, 0.888, 5.388], [6.152, 3.538, 5.439], [7.698, 6.211, 5.383], [1.513, 0.873, 7.156], [4.639, 6.229, 7.141], [10.785, 6.198, 7.183], [7.684, 0.914, 7.228], [3.11, 3.547, 7.214], [7.703, 6.208, 7.292], [4.572, 0.875, 7.306], [9.215, 3.573, 7.315], [6.144, 3.534, 7.394], [6.166, -0.005, 7.756], [1.545, 2.649, 7.732], [3.131, 5.331, 7.746], [7.604, 7.983, 7.882], [9.2, 0.016, 7.797], [6.144, 5.342, 7.87], [9.276, 5.347, 7.955], [4.588, 2.636, 7.989], [7.707, 2.652, 8.074], [10.934, 7.652, 9.55], [1.725, 2.544, 9.525], [12.469, 5.664, 9.58], [2.561, -0.0, 9.783], [5.934, 5.715, 9.698], [4.585, 7.782, 9.676], [9.576, 5.565, 9.931], [4.264, 2.562, 9.956], [7.93, 2.343, 10.044], [11.58, 4.114, 11.203], [4.588, 0.052, 11.203], [9.912, 1.59, 11.5], [7.481, 0.377, 11.626], [5.106, 4.365, 11.664], [7.584, 5.771, 11.632], [9.269, 4.155, 11.851], [5.676, 2.076, 11.834], [2.36, 0.118, 12.025], [12.61, 6.083, 12.033], [10.399, 6.07, 12.549], [3.462, 2.054, 12.543], [7.505, 3.064, 12.757], [5.196, 7.033, 13.002], [12.16, 7.042, 13.686], [1.735, 1.002, 13.658], [5.252, 3.036, 13.658], [8.657, 4.991, 13.642], [10.345, 3.323, 13.73], [5.812, 0.738, 13.772], [8.077, 7.337, 13.818], [3.494, 4.702, 13.835], [8.655, 1.094, 14.332], [6.364, 5.041, 14.366], [3.441, 2.094, 15.113], [10.371, 6.087, 15.11], [10.335, 2.14, 15.827], [8.025, 6.14, 15.854], [6.307, 2.454, 15.732], [3.999, 6.45, 15.762], [6.309, 7.797, 15.742], [8.627, 3.791, 15.713], [4.582, 4.133, 15.852], [6.895, 0.135, 15.818], [4.609, 0.113, 16.459], [11.521, 4.095, 16.47], [8.596, 1.159, 17.07], [6.288, 5.154, 17.072], [6.303, 1.136, 17.716], [4.008, 5.121, 17.743], [2.257, 1.47, 17.802], [9.207, 5.456, 17.77], [11.507, 6.801, 17.817], [4.576, 2.818, 17.819], [9.765, 3.118, 17.694], [7.479, 7.12, 17.634], [5.138, 7.166, 18.498], [7.428, 3.16, 18.466], [4.534, 0.181, 19.158], [11.44, 4.203, 19.168]]}, "structure_relaxed_in_r2scan": {"lattice_angstrom": [[9.227, 0.0, 0.0], [4.614, 7.991, 0.0], [-2.252, 0.363, 34.344]], "species": ["W", "W", "W", "B", "B", "W", "B", "B", "W", "W", "W", "W", "B", "B", "B", "B", "B", "W", "W", "W", "W", "W", "Si", "Si", "Si", "Si", "Si", "Si", "Si", "Si", "Si", "C", "C", "C", "C", "C", "C", "C", "C", "C", "Si", "Si", "Si", "Si", "Si", "Si", "Si", "Si", "Si", "C", "C", "C", "C", "C", "C", "C", "C", "C", "Si", "Si", "Si", "Si", "Si", "Si", "Si", "Si", "Si", "C", "C", "C", "C", "C", "C", "C", "C", "C", "Si", "Si", "Si", "Si", "Si", "Si", "Si", "Si", "Si", "C", "C", "C", "C", "C", "C", "C", "C", "C", "Si", "Si", "Si", "Si", "Si", "Si", "Si", "Si", "Si", "C", "C", "C", "C", "C", "C", "C", "C", "C", "Si", "Si", "Si", "Si", "Si", "Si", "Si", "Si", "Si", "C", "C", "C", "C", "C", "C", "C", "C", "C", "Si", "Si", "Si", "Si", "Si", "Si", "Si", "Si", "Si", "C", "C", "C", "C", "C", "C", "C", "C", "C", "Si", "Si", "Si", "Si", "Si", "Si", "Si", "Si", "Si", "C", "C", "C", "C", "C", "C", "C", "C", "C", "Si", "Si", "Si", "Si", "Si", "Si", "Si", "Si", "Si", "W", "W", "W", "W", "W", "W", "B", "B", "B", "B", "W", "W", "W", "W", "B", "B", "B", "B", "W", "W", "W", "W", "W", "W", "W", "W", "B", "B", "W", "W", "W", "W", "B", "B", "W", "W", "W", "W", "B", "B", "W", "W", "W", "W", "B", "B", "W", "W", "W", "W"], "cartesian_positions_angstrom": [[9.661, 5.548, -14.682], [4.994, 8.214, -14.569], [2.729, 1.614, -14.564], [7.874, 1.872, -14.419], [2.154, 3.962, -14.435], [7.339, 4.179, -14.513], [8.999, 7.905, -14.564], [5.622, 5.918, -14.512], [5.571, 1.838, -13.766], [3.375, 5.896, -13.702], [9.588, 3.001, -13.239], [7.422, 6.786, -13.226], [10.819, 4.864, -12.822], [5.179, 6.832, -12.761], [3.827, 0.818, -12.685], [7.309, 2.819, -12.601], [9.126, 5.218, -12.481], [10.197, 7.285, -12.758], [7.946, 0.606, -12.494], [5.551, 4.545, -12.637], [3.214, 3.267, -12.394], [1.548, 0.88, -12.088], [3.128, 5.27, -10.454], [7.658, 2.699, -10.489], [9.225, 5.308, -10.468], [10.717, 2.669, -10.352], [4.669, 2.654, -10.388], [6.194, 5.3, -10.368], [6.163, -0.066, -10.407], [7.794, 7.963, -10.411], [4.626, 7.904, -10.312], [10.804, 6.131, -9.785], [3.077, 3.513, -9.776], [6.174, 3.52, -9.683], [7.696, 0.883, -9.829], [9.193, 3.543, -9.778], [1.566, 0.851, -9.762], [7.729, 6.206, -9.755], [4.625, 6.16, -9.728], [4.666, 0.882, -9.741], [10.781, 6.17, -7.89], [3.079, 3.521, -7.868], [9.214, 3.532, -7.884], [6.163, 3.522, -7.833], [7.696, 0.872, -7.892], [1.556, 0.857, -7.875], [4.616, 6.181, -7.854], [7.708, 6.198, -7.873], [4.636, 0.867, -7.865], [10.766, 4.403, -7.252], [12.307, 7.086, -7.262], [4.612, 4.409, -7.236], [9.237, 1.75, -7.27], [6.169, 1.747, -7.23], [7.696, 4.426, -7.233], [3.086, 1.749, -7.252], [9.249, 7.079, -7.253], [6.161, 7.078, -7.25], [6.161, 1.757, -5.343], [7.695, 4.429, -5.347], [9.237, 7.087, -5.356], [9.231, 1.76, -5.361], [10.768, 4.421, -5.354], [12.304, 7.092, -5.358], [3.08, 1.761, -5.352], [4.613, 4.422, -5.345], [6.158, 7.089, -5.354], [7.697, 0.874, -4.72], [9.23, 3.537, -4.723], [10.771, 6.2, -4.723], [1.54, 0.876, -4.725], [3.077, 3.537, -4.719], [4.616, 6.204, -4.725], [4.617, 0.875, -4.722], [6.156, 3.539, -4.719], [7.695, 6.206, -4.72], [7.69, 0.888, -2.832], [9.227, 3.552, -2.832], [10.765, 6.215, -2.832], [1.538, 0.888, -2.832], [3.076, 3.552, -2.832], [4.614, 6.215, -2.832], [4.614, 0.888, -2.832], [6.152, 3.552, -2.832], [7.69, 6.215, -2.832], [0.0, 0.0, -2.209], [1.538, 2.664, -2.209], [3.076, 5.327, -2.209], [3.076, 0.0, -2.209], [4.614, 2.664, -2.209], [6.152, 5.327, -2.209], [6.152, 0.0, -2.209], [7.69, 2.664, -2.209], [9.227, 5.327, -2.209], [0.0, 0.0, -0.315], [1.538, 2.664, -0.315], [3.076, 5.327, -0.315], [3.076, 0.0, -0.315], [4.614, 2.664, -0.315], [6.152, 5.327, -0.315], [6.152, 0.0, -0.315], [7.69, 2.664, -0.315], [9.227, 5.327, -0.315], [7.69, 0.888, 0.315], [9.227, 3.552, 0.315], [10.765, 6.215, 0.315], [1.538, 0.888, 0.315], [3.076, 3.552, 0.315], [4.614, 6.215, 0.315], [4.614, 0.888, 0.315], [6.152, 3.552, 0.315], [7.69, 6.215, 0.315], [7.69, 0.888, 2.203], [9.227, 3.552, 2.203], [10.765, 6.215, 2.203], [1.538, 0.888, 2.203], [3.076, 3.552, 2.203], [4.614, 6.215, 2.203], [4.614, 0.888, 2.203], [6.152, 3.552, 2.203], [7.69, 6.215, 2.203], [6.152, 1.776, 2.826], [7.69, 4.44, 2.826], [9.227, 7.103, 2.826], [9.227, 1.776, 2.826], [10.765, 4.44, 2.826], [12.303, 7.103, 2.826], [3.076, 1.776, 2.826], [4.614, 4.44, 2.826], [6.152, 7.103, 2.826], [6.138, 1.781, 4.742], [7.678, 4.436, 4.743], [9.225, 7.104, 4.726], [9.221, 1.788, 4.713], [10.764, 4.431, 4.721], [12.305, 7.114, 4.709], [3.078, 1.773, 4.716], [4.626, 4.431, 4.726], [6.167, 7.101, 4.702], [7.689, 0.91, 5.344], [9.209, 3.558, 5.379], [10.769, 6.207, 5.317], [1.53, 0.883, 5.31], [3.087, 3.546, 5.343], [4.628, 6.224, 5.297], [4.596, 0.885, 5.386], [6.151, 3.539, 5.432], [7.697, 6.212, 5.371], [1.508, 0.871, 7.17], [4.636, 6.23, 7.147], [10.787, 6.2, 7.182], [7.686, 0.914, 7.228], [3.108, 3.546, 7.23], [7.698, 6.206, 7.279], [4.572, 0.878, 7.31], [9.202, 3.578, 7.289], [6.133, 3.531, 7.393], [6.17, -0.007, 7.755], [1.531, 2.652, 7.731], [3.134, 5.339, 7.759], [7.602, 7.976, 7.882], [9.199, 0.014, 7.81], [6.139, 5.345, 7.862], [9.272, 5.35, 7.927], [4.576, 2.635, 7.988], [7.704, 2.651, 8.049], [10.918, 7.669, 9.551], [1.562, 2.659, 9.528], [12.505, 5.621, 9.611], [2.608, -0.07, 9.789], [5.936, 5.69, 9.699], [4.601, 7.8, 9.7], [9.563, 5.55, 9.893], [4.349, 2.548, 9.973], [7.966, 2.285, 10.012], [11.594, 4.082, 11.204], [4.612, 0.065, 11.212], [9.953, 1.564, 11.497], [7.456, 0.365, 11.635], [5.146, 4.31, 11.651], [7.627, 5.757, 11.599], [9.285, 4.182, 11.95], [5.654, 2.053, 11.87], [2.349, 0.09, 12.041], [12.628, 6.074, 12.035], [10.42, 6.049, 12.546], [3.461, 2.034, 12.55], [7.51, 3.058, 12.74], [5.195, 7.026, 12.985], [12.173, 7.024, 13.693], [1.744, 0.973, 13.673], [5.281, 3.02, 13.645], [8.661, 4.961, 13.622], [10.356, 3.303, 13.75], [5.826, 0.727, 13.796], [8.077, 7.304, 13.814], [3.52, 4.69, 13.832], [8.66, 1.087, 14.347], [6.37, 5.025, 14.4], [3.434, 2.095, 15.119], [10.375, 6.098, 15.104], [10.33, 2.168, 15.864], [8.009, 6.16, 15.88], [6.295, 2.462, 15.738], [3.999, 6.466, 15.759], [6.301, 7.823, 15.751], [8.62, 3.809, 15.703], [4.572, 4.151, 15.872], [6.892, 0.142, 15.817], [4.6, 0.115, 16.445], [11.521, 4.113, 16.467], [8.574, 1.176, 17.069], [6.282, 5.172, 17.096], [6.294, 1.165, 17.717], [3.996, 5.139, 17.742], [2.24, 1.486, 17.819], [9.192, 5.46, 17.78], [11.5, 6.831, 17.814], [4.572, 2.843, 17.815], [9.75, 3.118, 17.653], [7.481, 7.127, 17.645], [5.107, 7.18, 18.47], [7.429, 3.175, 18.498], [4.509, 0.233, 19.112], [11.4, 4.229, 19.116]]}}, {"contact_face": "(110)", "contact_strains_percent": [1.6, -3.1], "area_angstrom2": 73.7, "formula": "C72B32Si81W61", "electron_barrier_eV": 1.42, "hole_barrier_eV": 1.72, "interface_energy_J_per_m2": 2.81, "rough_electron_barrier_at_the_opposite_face_eV": 1.42, "k_mesh": [4, 4, 1], "largest_force_eV_per_angstrom": 0.069, "relaxation_settled": true, "thickest_mixed_layer_angstrom": 0.3, "contact_atoms": 93, "contact_atoms_over_3.6_angstrom_from_the_semiconductors": 67, "structure_from_the_learned_potential": {"lattice_angstrom": [[9.227, 0.0, 0.0], [4.614, 7.991, 0.0], [-5.129, -2.873, 37.898]], "species": ["W", "W", "W", "W", "W", "W", "W", "W", "W", "W", "W", "W", "B", "B", "B", "B", "B", "B", "B", "B", "Si", "W", "Si", "Si", "Si", "Si", "Si", "Si", "Si", "Si", "Si", "C", "C", "C", "C", "C", "C", "C", "C", "C", "Si", "Si", "Si", "Si", "Si", "Si", "Si", "Si", "Si", "C", "C", "C", "C", "C", "C", "C", "C", "C", "Si", "Si", "Si", "Si", "Si", "Si", "Si", "Si", "Si", "C", "C", "C", "C", "C", "C", "C", "C", "C", "Si", "Si", "Si", "Si", "Si", "Si", "Si", "Si", "Si", "C", "C", "C", "C", "C", "C", "C", "C", "C", "Si", "Si", "Si", "Si", "Si", "Si", "Si", "Si", "Si", "C", "C", "C", "C", "C", "C", "C", "C", "C", "Si", "Si", "Si", "Si", "Si", "Si", "Si", "Si", "Si", "C", "C", "C", "C", "C", "C", "C", "C", "C", "Si", "Si", "Si", "Si", "Si", "Si", "Si", "Si", "Si", "C", "C", "C", "C", "C", "C", "C", "C", "C", "Si", "Si", "Si", "Si", "Si", "Si", "Si", "Si", "Si", "C", "C", "C", "C", "C", "C", "C", "C", "C", "Si", "Si", "Si", "Si", "Si", "Si", "Si", "Si", "W", "W", "W", "W", "W", "W", "W", "W", "W", "W", "W", "W", "B", "B", "B", "B", "B", "B", "B", "B", "W", "W", "W", "W", "W", "W", "W", "W", "W", "W", "W", "W", "W", "W", "W", "W", "B", "B", "B", "B", "B", "B", "B", "B", "W", "W", "W", "W", "W", "W", "W", "W", "W", "W", "W", "W", "W", "W", "W", "W", "B", "B", "B", "B", "B", "B", "B", "B", "W", "W", "W", "W"], "cartesian_positions_angstrom": [[7.43, 4.736, -14.7], [5.133, 0.67, -14.576], [2.856, 4.62, -14.59], [7.461, 7.394, -14.526], [5.154, 3.367, -14.518], [0.49, 0.709, -14.548], [9.696, 3.371, -14.433], [12.032, 7.336, -14.197], [5.02, 5.996, -13.175], [2.684, 1.97, -13.126], [9.851, 5.911, -13.129], [7.482, 2.045, -13.096], [6.474, 4.154, -12.764], [6.106, 7.945, -12.737], [8.274, 4.087, -12.689], [11.021, 3.988, -12.663], [8.714, 8.003, -12.604], [8.966, 0.186, -12.515], [12.064, 5.43, -12.518], [5.974, 0.122, -12.452], [5.089, 2.095, -12.374], [7.461, 6.116, -12.093], [1.628, 2.714, -10.548], [9.191, 0.042, -10.472], [7.707, 2.632, -10.48], [12.309, 5.363, -10.467], [10.766, 7.995, -10.395], [3.085, 0.046, -10.395], [9.274, 5.3, -10.411], [6.059, 5.284, -10.266], [4.621, 2.639, -10.209], [1.531, 0.925, -9.834], [9.267, 3.52, -9.854], [7.686, 6.215, -9.784], [3.101, 3.593, -9.767], [10.775, 6.221, -9.766], [4.576, 6.257, -9.755], [7.677, 0.883, -9.739], [6.182, 3.522, -9.711], [4.614, 0.854, -9.681], [1.533, 0.909, -7.914], [9.244, 3.54, -7.925], [7.687, 6.216, -7.886], [7.684, 0.89, -7.868], [10.767, 6.215, -7.875], [3.075, 3.568, -7.871], [4.597, 6.235, -7.868], [6.165, 3.54, -7.832], [4.611, 0.875, -7.818], [6.152, 7.117, -7.275], [7.709, 4.438, -7.27], [9.227, 1.78, -7.266], [10.762, 4.439, -7.263], [3.067, 1.785, -7.254], [4.62, 4.451, -7.249], [9.222, 7.087, -7.241], [12.292, 7.108, -7.238], [6.151, 1.77, -7.221], [6.153, 1.774, -5.338], [7.699, 4.441, -5.36], [9.226, 7.097, -5.346], [9.23, 1.779, -5.364], [10.763, 4.439, -5.36], [12.3, 7.107, -5.348], [3.07, 1.781, -5.355], [4.615, 4.445, -5.352], [6.152, 7.11, -5.364], [7.694, 0.891, -4.718], [9.229, 3.552, -4.724], [10.764, 6.212, -4.72], [1.536, 0.89, -4.725], [3.076, 3.556, -4.724], [4.615, 6.22, -4.724], [4.608, 0.886, -4.721], [6.156, 3.556, -4.724], [7.685, 6.215, -4.725], [7.69, 0.888, -2.832], [9.227, 3.552, -2.832], [10.765, 6.215, -2.832], [1.538, 0.888, -2.832], [3.076, 3.552, -2.832], [4.614, 6.215, -2.832], [4.614, 0.888, -2.832], [6.152, 3.552, -2.832], [7.69, 6.215, -2.832], [0.0, 0.0, -2.209], [1.538, 2.664, -2.209], [3.076, 5.327, -2.209], [3.076, 0.0, -2.209], [4.614, 2.664, -2.209], [6.152, 5.327, -2.209], [6.152, 0.0, -2.209], [7.69, 2.664, -2.209], [9.227, 5.327, -2.209], [0.0, 0.0, -0.315], [1.538, 2.664, -0.315], [3.076, 5.327, -0.315], [3.076, 0.0, -0.315], [4.614, 2.664, -0.315], [6.152, 5.327, -0.315], [6.152, 0.0, -0.315], [7.69, 2.664, -0.315], [9.227, 5.327, -0.315], [7.69, 0.888, 0.315], [9.227, 3.552, 0.315], [10.765, 6.215, 0.315], [1.538, 0.888, 0.315], [3.076, 3.552, 0.315], [4.614, 6.215, 0.315], [4.614, 0.888, 0.315], [6.152, 3.552, 0.315], [7.69, 6.215, 0.315], [7.69, 0.888, 2.203], [9.227, 3.552, 2.203], [10.765, 6.215, 2.203], [1.538, 0.888, 2.203], [3.076, 3.552, 2.203], [4.614, 6.215, 2.203], [4.614, 0.888, 2.203], [6.152, 3.552, 2.203], [7.69, 6.215, 2.203], [6.152, 1.776, 2.826], [7.69, 4.44, 2.826], [9.227, 7.103, 2.826], [9.227, 1.776, 2.826], [10.765, 4.44, 2.826], [12.303, 7.103, 2.826], [3.076, 1.776, 2.826], [4.614, 4.44, 2.826], [6.152, 7.103, 2.826], [6.162, 1.767, 4.72], [7.704, 4.436, 4.725], [9.228, 7.111, 4.702], [9.228, 1.776, 4.755], [10.751, 4.436, 4.725], [12.297, 7.117, 4.71], [3.064, 1.768, 4.72], [4.614, 4.426, 4.716], [6.157, 7.117, 4.71], [7.688, 0.89, 5.401], [9.228, 3.548, 5.428], [10.756, 6.223, 5.331], [1.539, 0.89, 5.401], [3.053, 3.536, 5.346], [4.613, 6.22, 5.28], [4.613, 0.891, 5.344], [6.174, 3.535, 5.344], [7.699, 6.224, 5.33], [4.612, 6.253, 7.124], [10.745, 6.231, 7.201], [7.708, 6.232, 7.2], [4.613, 0.891, 7.22], [6.203, 3.532, 7.222], [3.024, 3.531, 7.224], [7.708, 0.876, 7.337], [1.518, 0.876, 7.337], [9.226, 3.542, 7.373], [6.148, 5.323, 7.698], [12.306, 5.323, 7.699], [4.614, 2.703, 7.759], [6.133, 0.002, 7.874], [3.093, 0.002, 7.874], [9.226, 5.354, 7.886], [4.613, 7.95, 7.903], [7.688, 2.647, 8.046], [1.538, 2.647, 8.046], [5.835, 5.476, 9.481], [3.388, 5.483, 9.481], [4.624, 3.052, 9.542], [10.448, 7.853, 9.745], [8.004, 7.851, 9.747], [9.226, 5.753, 9.747], [8.042, 2.366, 10.035], [10.417, 2.366, 10.037], [4.616, 7.681, 10.164], [4.61, 1.635, 11.426], [7.064, 5.913, 11.463], [11.385, 5.912, 11.465], [4.612, 4.538, 11.555], [9.226, 4.244, 11.633], [7.096, 0.585, 11.694], [2.13, 0.584, 11.696], [6.966, 3.098, 12.665], [2.257, 3.096, 12.665], [9.227, 7.067, 12.765], [4.612, 7.15, 12.846], [3.278, 5.151, 13.417], [5.95, 5.151, 13.42], [7.944, 5.138, 13.471], [5.609, 1.144, 13.482], [10.507, 5.138, 13.473], [3.618, 1.142, 13.485], [0.943, 1.188, 13.54], [8.28, 1.188, 13.542], [4.612, 3.196, 14.033], [6.935, 7.19, 14.144], [11.516, 7.191, 14.142], [9.225, 3.201, 14.154], [6.911, 1.814, 15.416], [9.225, 5.798, 15.41], [2.313, 1.813, 15.414], [4.613, 5.804, 15.396], [9.228, 0.506, 15.519], [11.541, 4.486, 15.45], [4.614, 0.494, 15.482], [6.915, 4.486, 15.454], [11.531, 7.115, 16.796], [9.223, 3.126, 16.806], [6.924, 7.117, 16.8], [4.617, 3.128, 16.758], [3.356, 1.152, 17.432], [5.681, 5.148, 17.424], [7.938, 1.152, 17.442], [10.295, 5.143, 17.43], [1.286, 1.154, 17.441], [3.557, 5.146, 17.422], [5.874, 1.15, 17.437], [8.148, 5.145, 17.437], [2.317, 3.181, 18.069], [4.614, 7.17, 18.076], [6.909, 3.177, 18.089], [9.225, 7.169, 18.081], [9.228, 1.809, 19.371], [11.536, 5.803, 19.382], [4.613, 1.801, 19.381], [6.915, 5.79, 19.418], [2.309, 0.497, 19.455], [4.618, 4.491, 19.436], [6.919, 0.5, 19.463], [9.225, 4.5, 19.452], [4.617, 7.096, 20.743], [2.314, 3.123, 20.732], [9.22, 7.096, 20.752], [6.917, 3.106, 20.78], [5.597, 1.129, 21.414], [7.904, 5.125, 21.458], [0.985, 1.153, 21.368], [3.358, 5.148, 21.376], [3.64, 1.138, 21.392], [5.918, 5.12, 21.458], [8.24, 1.143, 21.376], [10.502, 5.147, 21.392], [4.641, 3.175, 22.1], [6.912, 7.174, 22.085], [9.207, 3.199, 22.104], [11.523, 7.182, 22.103]]}, "structure_relaxed_in_r2scan": {"lattice_angstrom": [[9.227, 0.0, 0.0], [4.614, 7.991, 0.0], [-5.133, -2.865, 37.854]], "species": ["W", "W", "W", "W", "W", "W", "W", "W", "W", "W", "W", "W", "B", "B", "B", "B", "B", "B", "B", "B", "Si", "W", "Si", "Si", "Si", "Si", "Si", "Si", "Si", "Si", "Si", "C", "C", "C", "C", "C", "C", "C", "C", "C", "Si", "Si", "Si", "Si", "Si", "Si", "Si", "Si", "Si", "C", "C", "C", "C", "C", "C", "C", "C", "C", "Si", "Si", "Si", "Si", "Si", "Si", "Si", "Si", "Si", "C", "C", "C", "C", "C", "C", "C", "C", "C", "Si", "Si", "Si", "Si", "Si", "Si", "Si", "Si", "Si", "C", "C", "C", "C", "C", "C", "C", "C", "C", "Si", "Si", "Si", "Si", "Si", "Si", "Si", "Si", "Si", "C", "C", "C", "C", "C", "C", "C", "C", "C", "Si", "Si", "Si", "Si", "Si", "Si", "Si", "Si", "Si", "C", "C", "C", "C", "C", "C", "C", "C", "C", "Si", "Si", "Si", "Si", "Si", "Si", "Si", "Si", "Si", "C", "C", "C", "C", "C", "C", "C", "C", "C", "Si", "Si", "Si", "Si", "Si", "Si", "Si", "Si", "Si", "C", "C", "C", "C", "C", "C", "C", "C", "C", "Si", "Si", "Si", "Si", "Si", "Si", "Si", "Si", "W", "W", "W", "W", "W", "W", "W", "W", "W", "W", "W", "W", "B", "B", "B", "B", "B", "B", "B", "B", "W", "W", "W", "W", "W", "W", "W", "W", "W", "W", "W", "W", "W", "W", "W", "W", "B", "B", "B", "B", "B", "B", "B", "B", "W", "W", "W", "W", "W", "W", "W", "W", "W", "W", "W", "W", "W", "W", "W", "W", "B", "B", "B", "B", "B", "B", "B", "B", "W", "W", "W", "W"], "cartesian_positions_angstrom": [[7.43, 4.708, -14.666], [5.157, 0.645, -14.582], [2.856, 4.606, -14.578], [7.459, 7.388, -14.51], [5.146, 3.38, -14.517], [0.492, 0.687, -14.562], [9.69, 3.373, -14.383], [12.056, 7.314, -14.156], [5.01, 6.001, -13.141], [2.696, 1.916, -13.102], [9.858, 5.92, -13.112], [7.49, 2.007, -13.071], [6.423, 4.126, -12.741], [6.111, 7.936, -12.691], [8.25, 4.074, -12.642], [11.054, 3.954, -12.652], [8.767, 8.012, -12.581], [8.962, 0.181, -12.499], [12.08, 5.363, -12.484], [5.991, 0.125, -12.455], [5.093, 2.147, -12.384], [7.475, 6.12, -12.098], [1.631, 2.688, -10.547], [9.189, 0.057, -10.454], [7.7, 2.63, -10.493], [12.306, 5.346, -10.446], [10.762, 8.011, -10.393], [3.08, 0.078, -10.426], [9.278, 5.295, -10.424], [6.044, 5.279, -10.288], [4.629, 2.651, -10.222], [1.531, 0.917, -9.809], [9.268, 3.523, -9.851], [7.673, 6.211, -9.818], [3.096, 3.583, -9.754], [10.769, 6.227, -9.77], [4.573, 6.258, -9.755], [7.673, 0.891, -9.723], [6.186, 3.535, -9.704], [4.61, 0.864, -9.684], [1.534, 0.904, -7.901], [9.246, 3.542, -7.925], [7.684, 6.22, -7.892], [7.682, 0.894, -7.86], [10.765, 6.22, -7.875], [3.078, 3.566, -7.868], [4.595, 6.234, -7.865], [6.169, 3.548, -7.835], [4.609, 0.879, -7.826], [6.151, 7.113, -7.268], [7.713, 4.445, -7.268], [9.228, 1.782, -7.257], [10.764, 4.443, -7.258], [3.069, 1.785, -7.246], [4.621, 4.452, -7.244], [9.219, 7.091, -7.244], [12.292, 7.11, -7.231], [6.149, 1.776, -7.218], [6.152, 1.777, -5.338], [7.701, 4.442, -5.36], [9.223, 7.097, -5.348], [9.229, 1.78, -5.359], [10.764, 4.441, -5.358], [12.3, 7.105, -5.345], [3.071, 1.78, -5.352], [4.615, 4.446, -5.35], [6.152, 7.108, -5.36], [7.692, 0.89, -4.717], [9.23, 3.553, -4.723], [10.763, 6.215, -4.719], [1.536, 0.889, -4.723], [3.076, 3.555, -4.722], [4.615, 6.22, -4.722], [4.61, 0.886, -4.72], [6.156, 3.557, -4.723], [7.686, 6.215, -4.723], [7.69, 0.888, -2.832], [9.227, 3.552, -2.832], [10.765, 6.215, -2.832], [1.538, 0.888, -2.832], [3.076, 3.552, -2.832], [4.614, 6.215, -2.832], [4.614, 0.888, -2.832], [6.152, 3.552, -2.832], [7.69, 6.215, -2.832], [0.0, 0.0, -2.209], [1.538, 2.664, -2.209], [3.076, 5.327, -2.209], [3.076, 0.0, -2.209], [4.614, 2.664, -2.209], [6.152, 5.327, -2.209], [6.152, 0.0, -2.209], [7.69, 2.664, -2.209], [9.227, 5.327, -2.209], [0.0, 0.0, -0.315], [1.538, 2.664, -0.315], [3.076, 5.327, -0.315], [3.076, 0.0, -0.315], [4.614, 2.664, -0.315], [6.152, 5.327, -0.315], [6.152, 0.0, -0.315], [7.69, 2.664, -0.315], [9.227, 5.327, -0.315], [7.69, 0.888, 0.315], [9.227, 3.552, 0.315], [10.765, 6.215, 0.315], [1.538, 0.888, 0.315], [3.076, 3.552, 0.315], [4.614, 6.215, 0.315], [4.614, 0.888, 0.315], [6.152, 3.552, 0.315], [7.69, 6.215, 0.315], [7.69, 0.888, 2.203], [9.227, 3.552, 2.203], [10.765, 6.215, 2.203], [1.538, 0.888, 2.203], [3.076, 3.552, 2.203], [4.614, 6.215, 2.203], [4.614, 0.888, 2.203], [6.152, 3.552, 2.203], [7.69, 6.215, 2.203], [6.152, 1.776, 2.826], [7.69, 4.44, 2.826], [9.227, 7.103, 2.826], [9.227, 1.776, 2.826], [10.765, 4.44, 2.826], [12.303, 7.103, 2.826], [3.076, 1.776, 2.826], [4.614, 4.44, 2.826], [6.152, 7.103, 2.826], [6.164, 1.768, 4.721], [7.704, 4.434, 4.727], [9.228, 7.11, 4.705], [9.227, 1.774, 4.755], [10.751, 4.434, 4.728], [12.298, 7.114, 4.712], [3.064, 1.768, 4.721], [4.614, 4.426, 4.72], [6.156, 7.114, 4.712], [7.69, 0.888, 5.399], [9.227, 3.544, 5.426], [10.756, 6.22, 5.332], [1.537, 0.888, 5.398], [3.052, 3.536, 5.342], [4.613, 6.219, 5.28], [4.613, 0.892, 5.34], [6.176, 3.536, 5.342], [7.698, 6.22, 5.331], [4.613, 6.251, 7.125], [10.747, 6.231, 7.205], [7.707, 6.231, 7.203], [4.613, 0.893, 7.217], [6.202, 3.532, 7.224], [3.026, 3.532, 7.224], [7.708, 0.876, 7.336], [1.519, 0.877, 7.335], [9.227, 3.537, 7.378], [6.146, 5.325, 7.7], [12.308, 5.325, 7.702], [4.614, 2.706, 7.755], [6.131, 0.0, 7.871], [3.095, 0.0, 7.868], [9.226, 5.352, 7.885], [4.613, 7.939, 7.915], [7.686, 2.644, 8.047], [1.542, 2.644, 8.047], [5.837, 5.49, 9.482], [3.384, 5.481, 9.486], [4.616, 3.025, 9.544], [10.432, 7.864, 9.738], [8.014, 7.864, 9.735], [9.224, 5.72, 9.75], [8.033, 2.342, 10.041], [10.427, 2.344, 10.044], [4.626, 7.705, 10.182], [4.614, 1.64, 11.425], [7.077, 5.911, 11.456], [11.363, 5.912, 11.452], [4.613, 4.52, 11.5], [9.227, 4.23, 11.66], [7.068, 0.571, 11.703], [2.157, 0.572, 11.702], [6.964, 3.087, 12.67], [2.272, 3.08, 12.683], [9.224, 7.084, 12.821], [4.614, 7.125, 12.846], [3.285, 5.138, 13.397], [5.945, 5.134, 13.402], [7.931, 5.139, 13.483], [5.599, 1.158, 13.482], [10.521, 5.133, 13.474], [3.624, 1.159, 13.483], [0.928, 1.206, 13.516], [8.301, 1.197, 13.515], [4.619, 3.221, 14.029], [6.914, 7.204, 14.147], [11.532, 7.202, 14.142], [9.226, 3.212, 14.157], [6.912, 1.798, 15.381], [9.223, 5.824, 15.395], [2.313, 1.804, 15.387], [4.614, 5.791, 15.38], [9.224, 0.508, 15.53], [11.544, 4.503, 15.456], [4.611, 0.512, 15.5], [6.905, 4.498, 15.447], [11.528, 7.088, 16.812], [9.22, 3.1, 16.81], [6.921, 7.092, 16.814], [4.615, 3.103, 16.774], [3.319, 1.159, 17.426], [5.636, 5.157, 17.41], [7.909, 1.156, 17.423], [10.243, 5.146, 17.416], [1.311, 1.154, 17.43], [3.602, 5.148, 17.414], [5.905, 1.154, 17.423], [8.192, 5.149, 17.416], [2.312, 3.214, 18.047], [4.61, 7.209, 18.05], [6.914, 3.202, 18.056], [9.225, 7.196, 18.056], [9.228, 1.812, 19.336], [11.531, 5.796, 19.342], [4.613, 1.805, 19.36], [6.917, 5.792, 19.372], [2.31, 0.508, 19.459], [4.627, 4.506, 19.444], [6.919, 0.511, 19.465], [9.223, 4.511, 19.463], [4.61, 7.076, 20.732], [2.314, 3.128, 20.728], [9.222, 7.1, 20.734], [6.92, 3.106, 20.743], [5.595, 1.126, 21.406], [7.898, 5.126, 21.439], [0.995, 1.157, 21.34], [3.351, 5.156, 21.357], [3.633, 1.142, 21.389], [5.93, 5.12, 21.436], [8.231, 1.149, 21.352], [10.506, 5.15, 21.375], [4.638, 3.188, 22.059], [6.918, 7.184, 22.058], [9.215, 3.19, 22.066], [11.522, 7.187, 22.079]]}}, {"contact_face": "(110)", "contact_strains_percent": [3.5, -1.3], "area_angstrom2": 57.4, "formula": "C56B24Si63W47", "electron_barrier_eV": 1.24, "hole_barrier_eV": 1.9, "interface_energy_J_per_m2": 2.9, "rough_electron_barrier_at_the_opposite_face_eV": 0.94, "k_mesh": [4, 4, 1], "largest_force_eV_per_angstrom": 0.102, "relaxation_settled": true, "thickest_mixed_layer_angstrom": 0.0, "contact_atoms": 71, "contact_atoms_over_3.6_angstrom_from_the_semiconductors": 51, "structure_from_the_learned_potential": {"lattice_angstrom": [[6.152, 5.327, 0.0], [-7.689, 2.664, 0.0], [1.299, -0.697, 37.813]], "species": ["W", "W", "W", "W", "W", "W", "W", "W", "W", "B", "B", "B", "B", "B", "B", "W", "W", "Si", "Si", "Si", "Si", "Si", "Si", "Si", "C", "C", "C", "C", "C", "C", "C", "Si", "Si", "Si", "Si", "Si", "Si", "Si", "C", "C", "C", "C", "C", "C", "C", "Si", "Si", "Si", "Si", "Si", "Si", "Si", "C", "C", "C", "C", "C", "C", "C", "Si", "Si", "Si", "Si", "Si", "Si", "Si", "C", "C", "C", "C", "C", "C", "C", "Si", "Si", "Si", "Si", "Si", "Si", "Si", "C", "C", "C", "C", "C", "C", "C", "Si", "Si", "Si", "Si", "Si", "Si", "Si", "C", "C", "C", "C", "C", "C", "C", "Si", "Si", "Si", "Si", "Si", "Si", "Si", "C", "C", "C", "C", "C", "C", "C", "Si", "Si", "Si", "Si", "Si", "Si", "Si", "C", "C", "C", "C", "C", "C", "C", "Si", "Si", "Si", "Si", "Si", "Si", "Si", "W", "W", "W", "W", "W", "W", "W", "W", "W", "B", "B", "B", "B", "B", "B", "W", "W", "W", "W", "W", "W", "W", "W", "W", "W", "W", "W", "B", "B", "B", "B", "B", "B", "W", "W", "W", "W", "W", "W", "W", "W", "W", "W", "W", "W", "B", "B", "B", "B", "B", "B", "W", "W", "W"], "cartesian_positions_angstrom": [[-0.996, 3.81, -14.7], [3.566, 4.67, -14.709], [1.579, 2.916, -14.613], [-5.72, 2.896, -14.61], [-1.534, 6.44, -14.545], [-3.054, 2.019, -14.29], [-0.588, 1.166, -13.231], [1.088, 5.707, -13.225], [-3.613, 4.541, -13.221], [1.737, 1.529, -12.809], [2.641, 3.947, -12.778], [-1.312, 4.949, -12.766], [-1.815, 3.176, -12.659], [3.327, 5.621, -12.625], [-4.854, 2.702, -12.546], [-2.729, 6.771, -12.191], [0.368, 3.402, -12.136], [-4.636, 2.62, -10.515], [0.036, 5.358, -10.464], [-0.003, 0.136, -10.423], [-1.559, 2.655, -10.408], [3.153, 5.319, -10.396], [-3.16, 5.24, -10.331], [1.633, 2.623, -10.253], [-1.561, 6.239, -9.92], [0.0, 3.569, -9.795], [1.572, 6.204, -9.801], [-3.103, 3.493, -9.786], [-6.117, 3.512, -9.738], [-1.533, 0.936, -9.693], [3.093, 3.555, -9.652], [-1.556, 6.232, -7.932], [1.546, 6.213, -7.894], [0.008, 3.561, -7.89], [-3.087, 3.532, -7.878], [-6.142, 3.536, -7.856], [-1.535, 0.909, -7.835], [3.082, 3.561, -7.804], [-1.544, 4.449, -7.303], [-0.008, 7.085, -7.279], [0.012, 1.79, -7.251], [1.531, 4.45, -7.246], [4.628, 4.452, -7.242], [-4.609, 4.432, -7.24], [-3.085, 1.776, -7.236], [0.005, 1.784, -5.35], [1.533, 4.445, -5.348], [-4.612, 4.436, -5.345], [4.623, 4.443, -5.345], [-3.08, 1.778, -5.344], [-1.54, 4.446, -5.372], [-0.004, 7.097, -5.363], [-6.152, 3.547, -4.727], [3.076, 3.554, -4.726], [-3.071, 3.555, -4.725], [-1.536, 6.213, -4.725], [-1.535, 0.892, -4.724], [-0.005, 3.558, -4.727], [1.534, 6.218, -4.722], [-6.152, 3.552, -2.832], [3.076, 3.552, -2.832], [-3.076, 3.552, -2.832], [-1.538, 6.215, -2.832], [-1.538, 0.888, -2.832], [0.0, 3.552, -2.832], [1.538, 6.215, -2.832], [-4.614, 2.664, -2.209], [-3.076, 5.327, -2.209], [-1.538, 2.664, -2.209], [0.0, 5.327, -2.209], [0.0, 0.0, -2.209], [1.538, 2.664, -2.209], [3.076, 5.327, -2.209], [-4.614, 2.664, -0.315], [-3.076, 5.327, -0.315], [-1.538, 2.664, -0.315], [0.0, 5.327, -0.315], [0.0, 0.0, -0.315], [1.538, 2.664, -0.315], [3.076, 5.327, -0.315], [-6.152, 3.552, 0.315], [3.076, 3.552, 0.315], [-3.076, 3.552, 0.315], [-1.538, 6.215, 0.315], [-1.538, 0.888, 0.315], [0.0, 3.552, 0.315], [1.538, 6.215, 0.315], [-6.152, 3.552, 2.203], [3.076, 3.552, 2.203], [-3.076, 3.552, 2.203], [-1.538, 6.215, 2.203], [-1.538, 0.888, 2.203], [0.0, 3.552, 2.203], [1.538, 6.215, 2.203], [0.0, 1.776, 2.826], [1.538, 4.44, 2.826], [-4.614, 4.44, 2.826], [4.614, 4.44, 2.826], [-3.076, 1.776, 2.826], [-1.538, 4.44, 2.826], [0.0, 7.103, 2.826], [0.007, 1.778, 4.73], [1.538, 4.432, 4.73], [-4.621, 4.444, 4.73], [4.599, 4.432, 4.715], [-3.075, 1.775, 4.702], [-1.525, 4.429, 4.713], [0.002, 7.12, 4.714], [-6.153, 3.567, 5.407], [3.063, 3.542, 5.409], [-3.074, 3.551, 5.324], [-1.538, 6.214, 5.298], [-1.539, 0.884, 5.326], [0.014, 3.545, 5.403], [1.537, 6.218, 5.326], [-1.538, 6.212, 7.141], [-3.076, 3.548, 7.188], [1.54, 6.216, 7.191], [-1.539, 0.884, 7.192], [0.008, 3.554, 7.327], [-6.16, 3.558, 7.335], [3.072, 3.538, 7.338], [-1.554, 2.656, 7.822], [-4.602, 2.652, 7.83], [6.121, 5.298, 7.827], [-3.037, 5.307, 7.828], [3.078, 5.342, 7.831], [-0.003, 5.365, 7.825], [1.531, 2.664, 8.107], [-1.887, 2.498, 9.658], [-4.283, 2.451, 9.67], [3.104, 5.712, 9.67], [-2.677, 5.425, 9.676], [-1.619, 7.596, 9.678], [-0.276, 5.603, 9.676], [1.454, 2.709, 10.166], [3.794, 4.253, 11.465], [-0.917, 3.766, 11.469], [-0.672, 1.06, 11.507], [-5.861, 2.599, 11.494], [-3.664, 4.222, 11.525], [1.272, 5.357, 11.525], [-3.067, 1.779, 12.722], [-1.471, 6.184, 12.733], [1.592, 2.635, 12.768], [4.619, 5.255, 13.409], [-0.704, 2.384, 13.42], [-3.807, 5.726, 13.435], [0.809, 6.722, 13.43], [-4.69, 3.414, 13.438], [0.06, 4.393, 13.441], [-2.299, 3.988, 14.048], [2.366, 4.866, 14.055], [-6.975, 3.118, 14.062], [-1.765, 1.326, 15.361], [-4.842, 4.855, 15.374], [-0.219, 5.76, 15.355], [0.267, 3.112, 15.396], [-2.811, 6.644, 15.381], [-4.355, 2.206, 15.383], [-2.292, 3.983, 16.712], [2.329, 4.875, 16.71], [-6.915, 3.097, 16.714], [4.621, 5.303, 17.339], [-4.615, 3.504, 17.342], [0.004, 4.417, 17.345], [-3.822, 5.79, 17.342], [0.79, 6.676, 17.341], [-0.751, 2.224, 17.345], [-1.514, 6.202, 17.968], [-3.052, 1.762, 17.982], [1.565, 2.65, 17.968], [3.625, 4.426, 19.329], [-5.609, 2.647, 19.332], [-0.988, 3.531, 19.333], [-0.518, 0.885, 19.3], [-3.583, 4.427, 19.269], [1.031, 5.321, 19.278], [-3.102, 1.78, 20.653], [1.517, 2.665, 20.616], [-1.561, 6.215, 20.623], [-3.868, 5.621, 21.225], [0.728, 6.525, 21.255], [-0.839, 2.045, 21.316], [-4.558, 3.647, 21.254], [0.063, 4.573, 21.251], [4.662, 5.505, 21.312], [-2.25, 3.948, 21.948], [2.371, 4.884, 21.956], [-6.889, 3.088, 21.945]]}, "structure_relaxed_in_r2scan": {"lattice_angstrom": [[6.152, 5.327, 0.0], [-7.689, 2.664, 0.0], [1.325, -0.701, 37.725]], "species": ["W", "W", "W", "W", "W", "W", "W", "W", "W", "B", "B", "B", "B", "B", "B", "W", "W", "Si", "Si", "Si", "Si", "Si", "Si", "Si", "C", "C", "C", "C", "C", "C", "C", "Si", "Si", "Si", "Si", "Si", "Si", "Si", "C", "C", "C", "C", "C", "C", "C", "Si", "Si", "Si", "Si", "Si", "Si", "Si", "C", "C", "C", "C", "C", "C", "C", "Si", "Si", "Si", "Si", "Si", "Si", "Si", "C", "C", "C", "C", "C", "C", "C", "Si", "Si", "Si", "Si", "Si", "Si", "Si", "C", "C", "C", "C", "C", "C", "C", "Si", "Si", "Si", "Si", "Si", "Si", "Si", "C", "C", "C", "C", "C", "C", "C", "Si", "Si", "Si", "Si", "Si", "Si", "Si", "C", "C", "C", "C", "C", "C", "C", "Si", "Si", "Si", "Si", "Si", "Si", "Si", "C", "C", "C", "C", "C", "C", "C", "Si", "Si", "Si", "Si", "Si", "Si", "Si", "W", "W", "W", "W", "W", "W", "W", "W", "W", "B", "B", "B", "B", "B", "B", "W", "W", "W", "W", "W", "W", "W", "W", "W", "W", "W", "W", "B", "B", "B", "B", "B", "B", "W", "W", "W", "W", "W", "W", "W", "W", "W", "W", "W", "W", "B", "B", "B", "B", "B", "B", "W", "W", "W"], "cartesian_positions_angstrom": [[-1.052, 3.796, -14.67], [3.525, 4.68, -14.673], [1.534, 2.924, -14.549], [-5.741, 2.885, -14.608], [-1.565, 6.45, -14.5], [-3.09, 2.019, -14.275], [-0.638, 1.163, -13.207], [1.068, 5.704, -13.194], [-3.651, 4.574, -13.192], [1.698, 1.497, -12.789], [2.609, 3.928, -12.73], [-1.336, 4.975, -12.749], [-1.878, 3.215, -12.626], [3.286, 5.634, -12.583], [-4.922, 2.703, -12.523], [-2.751, 6.807, -12.187], [0.316, 3.407, -12.116], [-4.64, 2.613, -10.507], [0.046, 5.371, -10.47], [0.013, 0.144, -10.434], [-1.558, 2.652, -10.419], [3.145, 5.315, -10.428], [-3.141, 5.255, -10.338], [1.654, 2.614, -10.275], [-1.543, 6.243, -9.894], [0.014, 3.554, -9.812], [1.582, 6.198, -9.782], [-3.096, 3.5, -9.789], [-6.111, 3.52, -9.723], [-1.532, 0.93, -9.704], [3.101, 3.557, -9.66], [-1.549, 6.23, -7.925], [1.552, 6.208, -7.886], [0.018, 3.551, -7.896], [-3.079, 3.53, -7.882], [-6.137, 3.536, -7.853], [-1.533, 0.906, -7.843], [3.084, 3.556, -7.813], [-1.534, 4.443, -7.299], [-0.0, 7.084, -7.266], [0.016, 1.784, -7.247], [1.536, 4.442, -7.24], [4.629, 4.45, -7.239], [-4.601, 4.43, -7.235], [-3.078, 1.774, -7.23], [0.007, 1.782, -5.351], [1.535, 4.443, -5.348], [-4.607, 4.434, -5.345], [4.625, 4.442, -5.347], [-3.077, 1.776, -5.344], [-1.534, 4.442, -5.372], [-0.001, 7.094, -5.36], [-6.15, 3.546, -4.725], [3.078, 3.552, -4.725], [-3.067, 3.553, -4.724], [-1.535, 6.211, -4.725], [-1.533, 0.89, -4.721], [-0.002, 3.555, -4.725], [1.538, 6.216, -4.719], [-6.152, 3.552, -2.832], [3.076, 3.552, -2.832], [-3.076, 3.552, -2.832], [-1.538, 6.215, -2.832], [-1.538, 0.888, -2.832], [0.0, 3.552, -2.832], [1.538, 6.215, -2.832], [-4.614, 2.664, -2.209], [-3.076, 5.327, -2.209], [-1.538, 2.664, -2.209], [0.0, 5.327, -2.209], [0.0, 0.0, -2.209], [1.538, 2.664, -2.209], [3.076, 5.327, -2.209], [-4.614, 2.664, -0.315], [-3.076, 5.327, -0.315], [-1.538, 2.664, -0.315], [0.0, 5.327, -0.315], [0.0, 0.0, -0.315], [1.538, 2.664, -0.315], [3.076, 5.327, -0.315], [-6.152, 3.552, 0.315], [3.076, 3.552, 0.315], [-3.076, 3.552, 0.315], [-1.538, 6.215, 0.315], [-1.538, 0.888, 0.315], [0.0, 3.552, 0.315], [1.538, 6.215, 0.315], [-6.152, 3.552, 2.203], [3.076, 3.552, 2.203], [-3.076, 3.552, 2.203], [-1.538, 6.215, 2.203], [-1.538, 0.888, 2.203], [0.0, 3.552, 2.203], [1.538, 6.215, 2.203], [0.0, 1.776, 2.826], [1.538, 4.44, 2.826], [-4.614, 4.44, 2.826], [4.614, 4.44, 2.826], [-3.076, 1.776, 2.826], [-1.538, 4.44, 2.826], [0.0, 7.103, 2.826], [0.009, 1.783, 4.735], [1.538, 4.434, 4.734], [-4.621, 4.447, 4.734], [4.6, 4.435, 4.719], [-3.074, 1.778, 4.705], [-1.525, 4.434, 4.718], [0.002, 7.123, 4.72], [-6.152, 3.57, 5.408], [3.065, 3.546, 5.405], [-3.073, 3.555, 5.321], [-1.537, 6.218, 5.3], [-1.536, 0.888, 5.324], [0.011, 3.551, 5.402], [1.536, 6.221, 5.324], [-1.534, 6.221, 7.15], [-3.071, 3.554, 7.19], [1.538, 6.227, 7.194], [-1.537, 0.889, 7.195], [0.009, 3.566, 7.336], [-6.159, 3.569, 7.35], [3.074, 3.545, 7.343], [-1.556, 2.658, 7.822], [-4.591, 2.662, 7.828], [6.12, 5.306, 7.834], [-3.031, 5.311, 7.825], [3.076, 5.354, 7.819], [-0.002, 5.381, 7.836], [1.531, 2.679, 8.1], [-1.883, 2.48, 9.666], [-4.281, 2.462, 9.677], [3.097, 5.721, 9.661], [-2.656, 5.398, 9.676], [-1.662, 7.586, 9.685], [-0.259, 5.652, 9.698], [1.43, 2.812, 10.15], [3.781, 4.232, 11.418], [-0.876, 3.771, 11.425], [-0.64, 1.025, 11.543], [-5.876, 2.58, 11.473], [-3.653, 4.217, 11.547], [1.294, 5.336, 11.531], [-3.016, 1.781, 12.757], [-1.462, 6.159, 12.764], [1.655, 2.595, 12.771], [4.581, 5.141, 13.398], [-0.648, 2.437, 13.386], [-3.756, 5.816, 13.417], [0.839, 6.762, 13.403], [-4.707, 3.333, 13.414], [0.027, 4.278, 13.423], [-2.308, 3.968, 14.059], [2.315, 4.839, 14.033], [-6.994, 3.12, 14.055], [-1.763, 1.304, 15.279], [-4.836, 4.84, 15.322], [-0.218, 5.739, 15.305], [0.264, 3.098, 15.395], [-2.803, 6.619, 15.375], [-4.349, 2.193, 15.376], [-2.317, 3.974, 16.712], [2.312, 4.86, 16.693], [-6.921, 3.089, 16.707], [4.597, 5.256, 17.301], [-4.644, 3.446, 17.32], [-0.03, 4.35, 17.325], [-3.818, 5.82, 17.323], [0.798, 6.716, 17.316], [-0.757, 2.257, 17.314], [-1.504, 6.188, 17.936], [-3.046, 1.74, 17.949], [1.567, 2.641, 17.935], [3.636, 4.412, 19.336], [-5.608, 2.634, 19.334], [-0.989, 3.514, 19.328], [-0.519, 0.869, 19.229], [-3.592, 4.412, 19.216], [1.025, 5.311, 19.213], [-3.113, 1.769, 20.618], [1.486, 2.655, 20.592], [-1.585, 6.207, 20.584], [-3.895, 5.596, 21.188], [0.709, 6.472, 21.211], [-0.855, 2.014, 21.274], [-4.553, 3.677, 21.228], [0.061, 4.584, 21.221], [4.674, 5.509, 21.283], [-2.256, 3.968, 21.888], [2.362, 4.861, 21.882], [-6.865, 3.062, 21.887]]}}], "notes_on_the_results": {"notes": ["the search could add or remove atoms at the chemical potentials given, as if from a reservoir, and the interface energy includes what that gained; had the two crystals been their only source, with pure elements left over, the same cells would give 3.24 J/m², or less if those elements reacted in turn"]}, "run_times": ["structure search with the learned potential PET-MAD, 6 runs (129 to 246 atoms): 795 to 1,571 s each on 16 vCPUs (AMD EPYC).", "r²SCAN relaxation in our DFT code, 3 runs (190 to 246 atoms): 190 to 946 s each on 16 vCPUs (AMD EPYC, Intel Xeon).", "r²SCAN single point in our DFT code (225 atoms): 1,086 s on 16 vCPUs (AMD EPYC).", "r²SCAN single point in our DFT code, 2 runs (190 to 246 atoms): 192 to 334 s each on 16 vCPUs (AMD EPYC)."]}